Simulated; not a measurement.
{"formula": "K2NaAgCl4", "space_group": "Imma", "property": "refractive index and optical absorption", "method": {"name": "r²SCAN+rVV10 by independent particles, moved to HSE06's gap, without excitons, local fields, phonons or spin–orbit coupling", "program": "dft", "known_error": "In our tests on 54 crystals with direct gaps over 1.2 eV, it missed the refractive index measured below the gap by 3% on average, while Abbe numbers were about a quarter too high, and absorption near the edge was often only half the measured."}, "notes": ["The onsets rest on HSE06's gap, which is too narrow in such halides, and leave out excitons, which lower a real edge and so take back part of that error. In our tests on five, that gap lay from 1.5 eV under the measured edge of absorption to 0.3 above it.", "The remaining notes are on the crystal's structure and ground state.", "r²SCAN+rVV10 puts Cu's and Ag's filled d levels too high, so such a compound's gap is typically 1 to 2 eV too narrow, and can close."], "structure": {"cell": {"a": 8.211, "b": 8.364, "c": 11.745}, "sites": [["K", "4a", 0, 0, 0], ["K", "4c", 0.25, 0.25, 0.25], ["Na", "4d", 0.25, 0.25, 0.75], ["Ag", "4b", 0, 0, 0.5], ["Cl", "8h", 0, 0.0196, 0.74], ["Cl", "8i", 0.2278, 0.25, 0.5096]], "relaxed_in": "r²SCAN+rVV10", "starting_structure": "a calculated one from the Alexandria database"}, "values": {"refractive_index_at_long_wavelengths": 1.66, "electronic_permittivity": 2.77, "refractive_index_at_589_nm": 1.69, "refractive_index_at_589_nm_by_polarisation": {"along a": 1.68, "along b": 1.69, "along c": 1.68}, "birefringence_at_long_wavelengths": 0.012, "birefringence_at_589_nm": 0.014, "abbe_number": 45, "onset_of_direct_absorption_at_1_per_μm_eV": 5.54, "onset_above_band_gap_eV": 0.93, "onset_of_direct_absorption_at_10_per_μm_eV": 6.63, "direct_absorption_at_589_nm_per_μm": 0, "efficiency_of_an_ideal_solar_cell_0.5_μm_thick_by_direct_absorption_percent": 0.0}, "ground_state": {"method": "r²SCAN+rVV10", "program": "dft", "energy_above_hull_meV_per_atom": 27, "magnetic_order": "none"}, "notes_on_the_results": {"notes": ["Every transition is moved up by 1.06 eV, which makes the least direct gap 4.72 eV, as in HSE06. The band gap in HSE06 is 4.61 eV, and without phonons nothing is absorbed between the two.", "The transition across r²SCAN+rVV10's least direct gap, at Γ, is forbidden or nearly so: its Kane energy 2|p|²/m is under 0.01 eV. The first transition at that point whose mean Kane energy is 1 eV or more lies 1.33 eV higher.", "Direct absorption that is under 1 per μm, but can still matter in a thick piece, begins at the least direct gap of 4.72 eV.", "Some polarisation reaches 1 per μm at 5.49 eV, and at 5.97 eV all of them do, a spread of 0.48 eV. By axis, it is first reached at 5.49 eV along a, 5.49 eV along b and 5.84 eV along c.", "Up to 12 eV, the mean ε₂, smoothed by 0.1 eV, has peaks of 2.5 at 7.6 eV, 3.4 at 9.2 eV and 3.9 at 10.1 eV."]}, "run_times": {"this_property": ["HSE06 single point with band energies (16 atoms, 16 k-points, bands at 3 k-points): 30 s on 16 vCPUs (Intel Xeon).", "r²SCAN+rVV10 single point with independent-particle optics (16 atoms, 48 k-points, 148 bands, k·p interpolation between the k-points): 2.3 min on 4 vCPUs (Intel Xeon).", "r²SCAN+rVV10 single point with independent-particle optics (16 atoms, 48 k-points, 1 k-point for the optics, 37 empty bands): 55 s on 4 vCPUs (Intel Xeon).", "Together these used 21 vCPU-minutes."]}}